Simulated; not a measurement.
{"material": "amorphous Ge₄₁Si₂₅Se₂₉S₅", "nominal_atomic_percent": {"Ge": 41.0, "S": 5.0, "Se": 29.0, "Si": 25.0}, "how_its_cells_were_made": "A learned potential (a NEP) cooled 6 melts of about 100 atoms (starting temperature 1200 K) at 0.7 K/ps, under 0.3 GPa, and another, PET-MAD, annealed them. VASP, in r²SCAN+rVV10 without spin, then relaxed each glass's atoms and volume at 0 K. The melts were cooled under a load, which was chosen to bring six trial glasses near their measured densities. So fast a quench leaves more disorder than a real glass has, and the composition may really crystallise or unmix.", "cell": "Number 2 of 6. One cell's values scatter about the glass's.", "atoms_in_the_cell": {"Ge": 41, "S": 5, "Se": 29, "Si": 25}, "structure": {"method": "A learned potential's quench, last relaxed in r²SCAN+rVV10 by our DFT code.", "cubic_cell_side_angstrom": 13.726, "positions_angstrom": {"Ge": [[2.41, 6.35, 2.25], [6.13, 11.65, 4.97], [2.09, 11.53, 6.36], [5.57, 5.05, 13.32], [12.07, 8.82, 5.68], [5.68, 10.56, 2.81], [7.83, 10.3, 9.44], [0.47, 8.44, 4.45], [4.76, 5.51, 9.14], [11.45, 8.67, 12.24], [6.56, 8.37, 12.55], [8.18, 13.07, 4.47], [7.5, 4.52, 12.01], [2.0, 9.11, 6.24], [7.8, 7.97, 10.41], [7.04, 0.37, 12.26], [9.59, 5.59, 12.64], [7.07, 5.64, 9.91], [13.65, 11.49, 11.12], [4.05, 2.93, 2.68], [0.52, 6.0, 3.83], [10.63, 10.04, 2.24], [4.23, 8.2, 6.61], [9.89, 10.75, 12.47], [4.81, 6.44, 3.21], [5.88, 4.6, 1.98], [3.93, 12.65, 5.08], [12.51, 7.23, 0.52], [7.9, 11.8, 11.36], [7.73, 8.18, 0.92], [12.62, 13.41, 7.71], [10.1, 7.19, 10.86], [12.87, 9.72, 7.92], [9.17, 10.73, 4.12], [4.65, 0.82, 1.34], [7.08, 0.33, 1.06], [10.44, 7.29, 4.58], [6.47, 8.26, 3.01], [11.69, 12.36, 12.21], [12.67, 11.53, 2.05], [0.89, 9.88, 2.44]], "S": [[0.49, 2.74, 4.51], [1.49, 0.11, 2.81], [2.48, 12.2, 8.49], [1.07, 0.99, 10.36], [11.29, 3.93, 4.35]], "Se": [[1.93, 5.44, 5.77], [12.83, 4.82, 0.47], [10.97, 0.41, 10.79], [5.94, 10.79, 12.63], [4.54, 7.13, 12.57], [5.84, 11.08, 8.45], [3.06, 4.26, 10.48], [11.21, 0.63, 4.02], [10.35, 0.86, 0.8], [12.42, 4.23, 10.48], [4.26, 7.81, 8.97], [8.47, 4.61, 6.45], [4.94, 0.52, 11.1], [2.48, 4.14, 0.95], [1.06, 8.35, 8.27], [10.26, 10.5, 9.0], [12.19, 2.08, 7.51], [12.06, 5.77, 7.46], [7.73, 8.35, 6.82], [8.31, 4.62, 2.33], [13.4, 9.13, 10.93], [1.18, 8.08, 0.69], [3.32, 10.79, 1.86], [1.78, 11.87, 12.62], [5.02, 4.49, 6.97], [8.44, 2.23, 9.23], [8.74, 13.35, 6.93], [0.11, 1.37, 0.08], [3.57, 1.21, 5.73]], "Si": [[0.27, 12.94, 5.82], [3.73, 1.31, 12.87], [3.74, 3.7, 12.62], [8.84, 10.31, 0.79], [8.75, 4.45, 8.71], [9.22, 6.39, 1.12], [10.57, 12.13, 7.35], [10.83, 5.43, 9.36], [12.33, 13.41, 0.46], [10.42, 1.91, 12.47], [3.42, 12.97, 2.74], [4.1, 6.07, 5.55], [8.35, 8.53, 4.6], [1.5, 0.91, 4.83], [0.63, 12.89, 9.31], [10.91, 7.61, 2.28], [10.55, 5.26, 5.81], [12.28, 2.25, 5.25], [11.41, 4.07, 12.54], [6.89, 11.63, 0.98], [12.42, 12.4, 4.26], [11.08, 10.94, 5.43], [1.63, 0.4, 12.36], [8.27, 2.3, 11.53], [5.98, 9.83, 6.53]]}}, "density": {"method": "The volume that VASP's r²SCAN+rVV10 gave after the learned potential's quench.", "known_error": "It was about 4% under the measured density in 32 chalcogenide glasses and films.", "g_per_cm3": 3.94}, "thermal_conductivity": {"method": "Calculated by the harmonic theory of Allen and Feldman, in r²SCAN+rVV10 without spin, by our plane-wave PAW DFT code. That relaxed the cell's atoms again at its volume, to 0.003 eV/Å, and found its force constants by perturbation theory, at 300 eV and Γ. They were interpolated to 4×4×4 wavevectors, with the long-ranged forces of the Born charges. A mode's diffusivity sums its couplings to the others by the heat flux, and we gave that sum's delta function a Gaussian's standard deviation of 0.58 meV, which is four spacings of the lower half of the modes. The modes have Bose–Einstein statistics, and the structure is frozen at every temperature. Anharmonicity, the long free paths of sound waves, any electrons' heat and a film's interfaces are left out.", "known_error": "It usually reads low, and it failed its check on changes. For about 35 chalcogenide glasses and films at room temperature, it gave a median of about 0.75 of the measured value, and 0.6 to 1.15 for eight in ten. Most bulk selenides read about 0.7, as did Ge₂Sb₂Te₅, the best-measured film, while one laboratory's films and two Te-rich glasses mostly read high. It followed the changes among bulk Ge–Ga–Se glasses, but among like tellurides it did worse than assuming none. Other temperatures are unchecked, and many such glasses soften or crystallise below 600 K.", "at_300_k_w_per_m_k": 0.224, "along_x_y_and_z_at_300_k_w_per_m_k": [0.234, 0.215, 0.221], "by_temperature_w_per_m_k": {"100 K": 0.189, "150 K": 0.208, "200 K": 0.216, "250 K": 0.221, "300 K": 0.224, "400 K": 0.226, "500 K": 0.228, "600 K": 0.228}}, "dielectric_response": {"method": "Perturbation theory in r²SCAN+rVV10 by our DFT code, on one shifted k-point, with the ions' part from the harmonic modes at Γ. One soft mode can dominate that part in a cell.", "known_error": "These weren't checked against measurements, and defect levels in a quenched cell's gap can inflate them. In 99 chalcogenide cells the electronic constant was a median 6% above that of a method in VASP, and the static one 9%. In this cell, the program warned that the k-points may be too few for this response.", "electronic_dielectric_constant": 11.6, "static_dielectric_constant": 15.3, "mean_born_charges_e": {"Ge": 0.63, "S": -1.92, "Se": -1.65, "Si": 1.25}}, "run_times": ["r²SCAN+rVV10 relaxation, perturbation theory with a field and Allen–Feldman sums in our DFT code (100 atoms): 914 s on 16 vCPUs (AMD EPYC)."]}